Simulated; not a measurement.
{"step": "COH* → CO* + H*", "face": "Ti₅Si₃(0001)", "about": "Part of a network of reactions for the thermal atomic layer deposition of Ti5Si3 on itself. The slab was cut from the crystal at rev-vdW-DF2's lattice (a = 7.444, c = 5.105 Å), and is 7.7 Å thick, with its lowest 53% of atoms held and Si and Ti outermost. In rev-vdW-DF2 it had the lowest surface energy of 13 endings of 3 low-index faces that aren't polar, each in its smallest cell, at chemical potentials midway between those of the film's equilibria with its two neighbouring solids. It's a magnet in rev-vdW-DF2, with up to 0.3 μB on an atom, and the learned potentials that proposed its structures take no spin. In rev-vdW-DF2's tests of this slab with Cl, CO and an adatom, a finer k-mesh than the energies' moved an energy of adsorption by up to 0.005 eV (0.2%), and more held layers by 0.08 eV (3.8%), where the percentages are of those energies' mean size. The moments lie in the slab's held underside, and the calculated crystal has none. They vary by a few μB a cell with the method and the k-mesh, at little cost in energy. r²SCAN+rVV10 would make the clean slab a stronger magnet, and 10 meV an atom lower than without spin, but that state isn't used.", "method": "Plane-wave PAW DFT in our DFT code. rev-vdW-DF2 made the structures and vibrations, from starts that learned potentials proposed, and r²SCAN+rVV10, optB88-vdW and RPBE are single points on those structures. optB88-vdW is close kin to rev-vdW-DF2, so their agreement shows little, and RPBE has no dispersion, so it binds large fragments too weakly. A star marks what is adsorbed. Each fragment is alone in its cell on a clean face, where a film that grows is crowded and rough. Energies are electronic, with no zero-point energy unless they say so. The slab is Ti54Si36, with its lowest 48 atoms held, in a cell of 1.44 nm² by 22.5 Å, with a dipole correction. Its k-mesh is 2×2 shifted for structures and 3×3 shifted for energies, which are extrapolated from a Gaussian smearing of 0.2 eV. Each energy had a search for lower electronic states. rev-vdW-DF2's also tested for a magnet, and the other methods have spin only where it found one. Wavenumbers are with the slab held still, so by the reduced mass the stretch of a bond to one of its atoms is too low, by up to about half where that atom is much the lighter. Reactants and products are each at their lowest found, and apart, from runs that aren't among those timed here. Atoms count as bonded within 1.22 times the sum of their covalent radii plus 0.1 Å, and hollows of different stacking aren't told apart.", "search": "The learned potential PET-MAD began 18 scans and 40 guesses with the bonds half made, and refined the lowest, which it also tried at 24 other places. Another learned potential climbed from 32 copies of the lowest tops. DFT tried 2 of the lowest paths, and a lower one may exist. Moves between sites and conformers are taken to be faster than the step. One calculator jumped between all these structures, which is the likely cause of any warning on its trajectory's energy.", "known_errors": ["Against 15 barriers of small molecules on Ru, Rh, Ir and NiAl, derived from measurements (three are those of functionals that match molecular beams, one of them RPBE), the mean absolute error was 0.41 eV (46% of the mean size) in rev-vdW-DF2, 0.50 (55%) in r²SCAN+rVV10, 0.35 (39%) in optB88-vdW and 0.16 (18%) in RPBE. On average rev-vdW-DF2 put the 7 from the gas 0.56 eV (77%) too low, the 5 splittings on the surface 0.29 eV (31%) too low and the 3 recombinations 0.28 eV (22%) too high. In rev-vdW-DF2, 29 differences between them of over 0.2 eV (0.87 on average) were 58% off, and 86% had the right sign. So rev-vdW-DF2 missed our pass mark (0.2 eV and 25%, with differences under 50% off and 85% right in sign). RPBE met it. Trends between faces are barely tested. No measured case had a halogen, a precursor or a large ligand, or was on Mo or a silicide.", "A random 162 steps were searched again on PET-MAD alone, about three times as hard and from another seed. In rev-vdW-DF2 its top was over 0.1 eV lower (about 14% of a typical barrier) in 24, and that much higher in 11. Only 10 of the lower ones were converged saddles that lead to the products, and those were at most 0.5 eV lower.", "As a test of the program alone, VASP made r²SCAN+rVV10 single points on the same structures for 1099 steps of smaller fragments without spin. Its barriers differed from our DFT code's by a mean 0.004 eV (0.6% of their mean size), and by at most 0.03."], "outcome": "The top is a saddle that was converged on DFT's forces, with a negative curvature along its mode. DFT relaxations from its two sides gave the structures before and after it. Those could stop at 0.05 eV/Å, so either may be a shelf and no true minimum.", "top_above_the_reactants_eV": {"rev-vdW-DF2": 0.3, "r²SCAN+rVV10": 0.36, "optB88-vdW": 0.33, "RPBE": 0.28, "range": "0.08 eV, 25% of their mean size (0.06 eV without RPBE)"}, "reaction_energy_eV": {"rev-vdW-DF2": -2.07, "r²SCAN+rVV10": -2.13, "optB88-vdW": -2.07, "RPBE": -1.91, "range": "0.22 eV, 11% of their mean size (0.06 eV without RPBE)", "signs": "agree"}, "rates": {"about": "By transition-state theory, at kT/h over the highest in free energy of the top and the two sides, with no tunnelling, diffusion or count of equivalent paths. Where two fragments meet, a constant is per site, and is to be multiplied by both coverages. The adsorbate's atoms vibrate harmonically on a rigid slab, with imaginary modes and those under 50 cm⁻¹ raised to that, which understates the entropy of what is loosely bound.", "°C": [200, 300, 400], "forward": {"rev-vdW-DF2_zero_point_change_to_the_top_eV": -0.17, "rev-vdW-DF2_prefactor_over_the_top_at_300_°C_per_s": "1.3e+13", "log10_rate_constant_per_s": {"rev-vdW-DF2": [11.7, 12.0, 12.2], "r²SCAN+rVV10": [11.1, 11.5, 11.8], "optB88-vdW": [11.4, 11.7, 12.0], "RPBE": [12.0, 12.2, 12.4], "range": [0.9, 0.7, 0.6], "range_without_RPBE": [0.6, 0.5, 0.4]}}, "backward": {"rev-vdW-DF2_zero_point_change_to_the_top_eV": -0.07, "rev-vdW-DF2_prefactor_over_the_top_at_300_°C_per_s": "2.7e+13", "log10_rate_constant_per_s": {"rev-vdW-DF2": [-11.1, -6.8, -3.7], "r²SCAN+rVV10": [-12.4, -7.9, -4.6], "optB88-vdW": [-11.4, -7.0, -3.9], "RPBE": [-9.2, -5.1, -2.3], "range": [3.2, 2.8, 2.3], "range_without_RPBE": [1.3, 1.1, 0.9]}}}, "in_rev-vdW-DF2": {"apart": {"COH*": "C to 3 Ti; O to 1 Ti", "CO*": "C to 3 Ti; O to 2 Ti", "H*": "H to 3 Ti"}, "along_the_path": {"before": {"eV_against_the_top_on_the_structures_mesh": -0.31, "parting_O2–H3_Å": 0.98, "bonded": "C to 3 Ti; O to 1 Ti"}, "top": {"eV_against_the_top_on_the_structures_mesh": 0.0, "parting_O2–H3_Å": 1.19, "bonded": "C to 3 Ti; O to 1 Ti"}, "after": {"eV_against_the_top_on_the_structures_mesh": -0.92, "parting_O2–H3_Å": 2.34, "bonded": "C to 2 Ti; O to 1 Ti; H to 1 Si and 2 Ti"}}, "at_the_top": {"bonds_to_the_slab_Å": {"C1–Ti(s)": [1.92, 2.22, 2.3], "O2–Ti(s)": [2.49]}, "own_bonds_Å": {"C1–O2": 1.31, "O2–H3": 1.19}, "bader_charge_e": -1.15, "bader_charges_e": {"C1": -0.31, "O2": -1.07, "H3": 0.23}, "work_function_eV": {"clean": 4.54, "with_it": 4.68}, "d_band_centre_of_the_bonded_atoms_when_clean_eV": 0.95, "moment_of_the_cell_μB": {"clean": 2.07, "with_it": 2.44}, "largest_move_of_a_slab_atom_Å": 0.17, "wavenumbers_cm-1": "1052i 62 273 387 438 473 681 1172 1398", "structure_Å": "C1 0.00 0.00 1.03; O2 -0.15 0.94 1.94; H3 -0.04 1.98 1.38; Ti(s) 0.10 -1.52 -0.15; Ti(s) -1.46 1.17 -0.16; Ti(s) 1.60 1.12 -0.19"}}, "doubts": ["Some of these results are doubtful; see the notes after them."], "notes_on_the_results": {"doubts": ["COH* has no spin in r²SCAN+rVV10, which would make the slab a stronger magnet. Its energy includes rev-vdW-DF2's change with spin less the clean slab's, of -0.01 eV.", "COH* had the program's warning on its electronic state: unconfirmed state.", "CO* has no spin in r²SCAN+rVV10, which would make the slab a stronger magnet. Its energy includes rev-vdW-DF2's change with spin less the clean slab's, of -0.01 eV.", "CO* had the program's warning on its electronic state: unconfirmed state.", "H* has no spin in r²SCAN+rVV10, which would make the slab a stronger magnet. Its energy includes rev-vdW-DF2's change with spin less the clean slab's, of -0.03 eV.", "H* had the program's warning on its electronic state: changed order, unconfirmed state.", "The top has no spin in r²SCAN+rVV10, which would make the slab a stronger magnet. Its energy includes rev-vdW-DF2's change with spin less the clean slab's, of -0.02 eV.", "The top had the program's warning on its electronic state: unconfirmed state."]}, "run_times": ["a search for a fragment's poses with the learned potential PET-MAD (93 atoms): 284 s on 16 vCPUs (AMD EPYC).", "a search for a step's saddles with the learned potential PET-MAD (93 atoms): 1,260 s on 16 vCPUs (AMD EPYC).", "rev-vdW-DF2 search for a saddle and its ends in our DFT code, with the learned potential PET-MAD choosing the steps (93 atoms): 4,064 s on 16 vCPUs (AMD EPYC).", "rev-vdW-DF2 relaxation of a slab in our DFT code (90 atoms): 360 s on 16 vCPUs (AMD EPYC).", "rev-vdW-DF2 single point on a slab in our DFT code, with a search for lower electronic states, 5 runs (90 to 93 atoms): 121 to 4,923 s each on 16 vCPUs (AMD EPYC, Intel Xeon).", "r²SCAN+rVV10 single point on a slab in our DFT code, with a search for lower electronic states, 2 runs (90 to 93 atoms): 186 to 187 s each on 16 vCPUs (AMD EPYC).", "optB88-vdW single point on a slab in our DFT code, with a search for lower electronic states, 2 runs (90 to 93 atoms): 1,603 to 2,193 s each on 16 vCPUs (Intel Xeon).", "RPBE single point on a slab in our DFT code, with a search for lower electronic states, 2 runs (90 to 93 atoms): 799 to 1,332 s each on 16 vCPUs (AMD EPYC).", "searches for saddles and their ends with a learned potential, and not DFT (93 atoms): 5 s on one shared H100.", "rev-vdW-DF2 force constants of an adsorbate by finite differences in our DFT code (93 atoms): 620 s on 16 vCPUs (AMD EPYC)."]}